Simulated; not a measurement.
{"formula": "Ba2TbNbO6", "space_group": "I4/m", "property": "relaxed structure and ground state", "method": {"name": "LDA", "program": "our DFT code", "in_general": "The crystal is relaxed with density functional theory in our DFT code, a plane-wave PAW code, using LDA, the local density approximation, with spin. DFT starts from a learned potential's guess (PET-MAD or PET-OMat) where that lies near the starting structure, and from the starting structure too where the guess goes far. A few collinear magnetic orders are tried wherever a moment survives, and the relaxation keeps the starting symmetry unless such an order lowers it. All this is at 0 K, for perfectly ordered crystals, without zero-point energy, spin–orbit coupling, a Hubbard U or long-range dispersion forces.", "caveats": ["Holding 4f in the core can leave false steps in formation energy against La and Lu, which keep it in the valence. We haven't measured them in LDA. A frozen 4f shell overstates the lanthanides' contraction. In our r²SCAN tests against measured cells, insulators' volumes were typically 2% too large with Pr or Nd and 1 to 2% too small with Dy to Tm, against 0.5% too large with Y, La or Lu.", "Tb's filled 4f level can really lie above the anions' bands, and narrow the gap greatly. Tb₂O₃'s measured optical gap is 3.8 eV (quoted by Gillen et al., arXiv:1208.0503), while in our test HSE06 gave 5.1 with that shell frozen.", "Its PAW files were made for PBE, and in tests two programs' LDA formation energies typically differed by 0.01 eV per atom, and by 0.02 in oxides.", "Our PAW files hold the 4f electrons of Tb in the core, as those of a trivalent ion, so its 4f moments and levels are left out unless a method treats that shell by name."]}, "notes": ["Tb is calculated as trivalent, with its 4f electrons held in the core, so their moment and levels are left out. Its PAW file is pslibrary's, regenerated by Quantum ESPRESSO 7.5's atomic code with an added f projector that was set by agreement with VASP.", "Holding 4f in the core can leave false steps in formation energy against La and Lu, which keep it in the valence. We haven't measured them in LDA. A frozen 4f shell overstates the lanthanides' contraction. In our r²SCAN tests against measured cells, insulators' volumes were typically 2% too large with Pr or Nd and 1 to 2% too small with Dy to Tm, against 0.5% too large with Y, La or Lu. Tb's filled 4f level can really lie above the anions' bands, and narrow the gap greatly. Tb₂O₃'s measured optical gap is 3.8 eV (quoted by Gillen et al., arXiv:1208.0503), while in our test HSE06 gave 5.1 with that shell frozen."], "values": {"volume_Å3_per_atom": 14.52, "density_g_per_cm3": 7.12, "formation_energy_eV_per_atom": -3.452, "band_gap_eV": 3.16, "least_direct_gap_eV": 3.22, "magnetic_order_without_4f_moments": "none"}, "structure": {"cell": {"a": 5.871, "c": 8.423}, "sites": [["Ba", "4d", 0, 0.5, 0.25], ["Tb", "2a", 0, 0, 0], ["Nb", "2b", 0, 0, 0.5], ["O", "4e", 0, 0, 0.2645], ["O", "8h", 0.2237, 0.3066, 0]], "relaxed_in": "LDA", "starting_structure": "a measured one from the Crystallography Open Database", "before_relaxation": {"space_group": "I4/m", "cell": {"a": 5.984, "c": 8.482}, "sites": [["Ba", "4d", 0, 0.5, 0.25], ["Tb", "2a", 0, 0, 0], ["Nb", "2b", 0, 0, 0.5], ["O", "4e", 0, 0, 0.271], ["O", "8h", 0.242, 0.292, 0]]}}, "measured": ["Measured at an unlisted temperature: a = 5.984 Å and c = 8.482 Å (Fu and IJdo, Journal of Solid State Chemistry 179, 1022, 2006; COD 1528501). The relaxed volume is 4.4% smaller. In the measured cell, the relaxed fractional coordinates put every atom within 0.14 Å of its measured place."], "notes_on_the_results": {"notes": ["Relaxed Ba₂TbNbO₆: space group I4/m, 10 atoms in the primitive cell, 14.52 Å³ per atom, 7.12 g/cm³", "Neighbours: Ba has 12 O (4 at 2.73, 4 at 2.94 and 4 at 3.21 Å) [distorted BaO₁₂ cuboctahedron]. Tb has 6 O at 2.23 Å [TbO₆ octahedron]. Nb has 6 O at 1.98 Å [NbO₆ octahedron]. O1 has 1 Nb at 1.98 Å, 1 Tb at 2.23 Å and 4 Ba at 2.94 Å. O2 has 1 Nb at 1.98 Å, 1 Tb at 2.23 Å and 4 Ba (2 at 2.73 and 2 at 3.21 Å). The shortest Ba–Tb distance is 3.61 Å and Ba–Nb 3.61 Å.", "Formation energy: −3.452 eV per atom, from bcc Ba (space group Im-3m), hcp Tb (space group P6_3/mmc), bcc Nb (space group Im-3m) and O₂ molecules.", "Magnetism: no moments survive from a start with parallel spins. Tb's 4f moment is left out, since its 4f electrons are held in the core.", "Band gap (LDA): 3.16 eV, indirect, from a point near k = (0.14, 0, 1) to the zone-boundary point k = (0.5, 0.5, 0). The least direct gap is 3.22 eV, at the zone-boundary point k = (0.5, 0.5, 0). Here k is in the reciprocal axes of the conventional cell."]}, "run_times": {"this_calculation": ["Our DFT code, LDA single point, 2 runs (10 atoms): 6 s (4×4×4 k-mesh, spin-polarised) and 6 s (300 k-points) on 4 vCPUs (AMD EPYC).", "Our DFT code, LDA relaxation (10 atoms, 4×4×4 k-mesh, 7 steps): 12 s on 4 vCPUs (AMD EPYC).", "Our DFT code, LDA single point with band energies, 2 runs (10 atoms, 4×4×4 k-mesh): 5 s (bands at 26 k-points) and 7 s (bands at 77 k-points) on 4 vCPUs (AMD EPYC).", "Together these used 2.4 vCPU-minutes."]}}